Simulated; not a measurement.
{"formula": "Sr3Mg2Sn9", "space_group": "Immm", "property": "Bader charges", "method": {"name": "r²SCAN, with Bader's analysis of the density", "program": "our DFT code", "known_error": "In our tests on over 100 crystals, our DFT code's and VASP's mean charges of an element differed by 0.01 e in the median, and by about 0.3 e at most, in perchlorates, where our DFT code's match a calculation with all the electrons."}, "notes": ["Sites are numbered by element in the order of the structure's list, and are given only where an element's atoms differ by 0.05 e or more.", "A Bader charge is not an oxidation state: in a salt it's usually smaller, and in an alloy it also counts how the atoms share the space.", "Our own script averages the atoms' charges, and gives any maximum of the density on a bond between two like atoms of a non-metal or metalloid to those atoms.", "Electrons between the atoms, as in an electride, count as an atom's unless the density has a maximum there.", "The values leave out spin–orbit coupling.", "The remaining notes are on the crystal's structure and ground state.", "r²SCAN puts grey tin, the reference for Sn, about 0.1 eV per atom too far below white tin, the metal (against the real difference in Mehl et al., arXiv:2010.07168). So a metal's formation energy can be about 0.1 eV too high for each Sn atom, as our fit to measured intermetallics also finds, with a wide scatter. That changes its energy above the hull only where elemental Sn is a competing phase."], "values": {"mean_charges_e": {"Sr": 1.37, "Mg": 1.44, "Sn": -0.78}, "charges_of_unlike_sites_e": {"Sn1": -0.95, "Sn2": -0.77, "Sn3": -0.74}, "mean_basin_volumes_Å3": {"Sr": 21.5, "Mg": 8.5, "Sn": 36.5}}, "structure": {"cell": {"a": 4.53, "b": 12.254, "c": 14.774}, "sites": [["Sr", "2a", 0, 0, 0], ["Sr", "4i", 0, 0, 0.3074], ["Mg", "4h", 0, 0.1989, 0.5], ["Sn", "2d", 0.5, 0, 0.5], ["Sn", "8l", 0, 0.2937, 0.14], ["Sn", "8l", 0, 0.369, 0.3469]], "relaxed_in": "r²SCAN", "starting_structure": "a calculated one from the Alexandria database"}, "ground_state": {"method": "r²SCAN", "program": "our DFT code", "energy_above_hull_meV_per_atom": 117, "magnetic_order": "none"}, "run_times": {"this_property": ["Our DFT code, r²SCAN single point with Bader charges (14 atoms, 288 k-points): 17 s on 16 vCPUs (AMD EPYC)."]}}